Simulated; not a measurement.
{"formula": "Ni6IrCu2", "space_group": "C2/m", "property": "plasma frequency and Fermi velocity", "method": {"name": "r²SCAN", "program": "The DFT code and BoltzTraP2 26.3.1", "known_error": "In our tests on 28 metals, its plasma frequencies missed the measured ones by 13% in the median and were mostly too high, most of all in the magnets Fe and FeSn, at 1.7 and 2.6 times the measured."}, "notes": ["BoltzTraP2 interpolated the bands from 4418 irreducible k-points. The sums over the Fermi surface are at 300 K, without spin–orbit coupling. The plasma frequency is Drude's, unscreened. All electrons are taken to have one mean free path λ, which isn't calculated. Correlations that make electrons heavier are left out.", "These are the figures of the magnetic order that is given, and can change much with that order.", "The remaining notes are on the crystal's structure and ground state.", "r²SCAN can give a metal moments that are too large, or that the real one lacks, and can choose the wrong order."], "values": {"plasma_frequency_eV": 4.45, "rms_fermi_velocity_1e5_m_per_s": 2.81, "resistivity_times_mean_free_path_1e-16_ohm_m2": 8.85, "lowest_plasma_frequency_eV": 3.63, "highest_plasma_frequency_eV": 5.51, "resistivity_times_mean_free_path_along_best_axis_1e-16_ohm_m2": 5.96, "resistivity_times_mean_free_path_along_worst_axis_1e-16_ohm_m2": 12.5, "spin_polarisation_of_current_percent": 32}, "structure": {"cell": {"a": 8.27, "b": 2.509, "c": 9.953, "beta": 94.91}, "sites": [["Ni", "4i", 0.1329, 0, 0.4345], ["Ni", "4i", 0.2839, 0, 0.1115], ["Ni", "4i", 0.4314, 0, 0.7779], ["Ir", "2a", 0, 0, 0], ["Cu", "4i", 0.1491, 0, 0.6742]], "relaxed_in": "r²SCAN", "starting_structure": "a calculated one from the Alexandria database"}, "ground_state": {"method": "r²SCAN", "program": "dft", "energy_above_hull_meV_per_atom": 119, "magnetic_order": "ferromagnetic"}, "notes_on_the_results": {"notes": ["The plasma frequency is 5.51 eV along b, 4.00 at 13° from [101] and 3.63 at 23° from a, with a root mean square of 4.45.", "The resistivity times λ is 5.96 × 10⁻¹⁶ Ω m² along b, 10.9 at 19° from the normal to the ab plane and 12.5 at 19° from a, with a harmonic mean of 8.85.", "The mean plasma frequency is 3.62 eV for the majority spin and 2.59 eV for the minority spin, which add in squares. In these sums the two spins have 0.18 and 0.91 states per eV and atom, with root-mean-square velocities of 5.64 and 1.79 × 10⁵ m/s. With one relaxation time, the current's spin polarisation is 32%, in favour of the majority spin."]}, "run_times": {"this_property": ["r²SCAN single point with band energies, 21 runs (9 atoms, 960 k-points, spin-polarised): from 23 s (bands at 402 k-points) to 52 s (bands at 320 k-points) on 16 vCPUs, summing to 12 min.", "BoltzTraP2, band interpolation and Boltzmann transport, 3 runs (9 atoms, 26 bands): from 18 s (202 irreducible k-points) to 28 s (1,513 irreducible k-points) on 4 vCPUs (Intel Xeon), summing to 72 s.", "BoltzTraP2, band interpolation and Boltzmann transport (9 atoms, 26 bands, 4,418 irreducible k-points): 90 s on 32 vCPUs (AMD EPYC).", "Together these used 4.0 vCPU-hours."]}}